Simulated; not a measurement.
{"material": "amorphous SiO₂/largely crystalline HfO₂ with an oxide layer of 50% B and 50% Ra", "family": "dipole layers between amorphous silica and largely crystalline hafnia", "design": {"dopant": "Ra", "codopant": "B", "share": 50}, "added_cations_1e14_per_cm2": {"B": 3.63, "Ra": 3.63}, "method": "Learned potentials made this structure. NEP89 quenched the two films, and PET-MAD relaxed them, and then, with every mass set to 25 u, melted the middle of the stack at 5000 K, held it at 3200 K for 4.5 ps, cooled it to 1400 K in 9 ps and then to 100 K, and relaxed it. r²SCAN at 500 eV (PAW, Γ point, dipole correction) then relaxed it for up to 12 steps, towards 0.12 eV/Å. Atoms tagged 0 stayed where the potentials put them, and those tagged 2 moved as one body. The undoped stacks' and crystalline oxides' values were calculated beforehand in the DFT code, with the same PAW files. A threshold shift is the vacuum step of a blank, which is the same stack with a layer of HfO₂, less this stack's.", "check_against_measurements": "This method missed its check: for six elements, differences between mean shifts were 0.32 V off, where 0.25 was allowed and predicting no change gives 0.44. That supports a large change's direction, and not its size. The other quantities are unchecked. No measured shift was compared for B. No measured shift was compared for Ra.", "limits": "There is no silicon channel, gate metal or fixed charge, and the layer was put at the interface by hand. The potentials have no explicit long-range electrostatics. PET-MAD's energies favour large dipoles more than r²SCAN's do, so it probably exaggerates differences between layers. The slab's free faces can set its gap. The melt's height is fixed by an assumed volume for each oxide, which the added thickness mostly repeats.", "note": "This is one small glass. Its step scatters from glass to glass by 0.6 to 1.2 V, depending on the layer, so only the mean of many is a prediction. A state's shares are as the DFT code divides it among the atoms, and another division would give other shares.", "zero_of_the_shifts": "The blank only adds HfO₂ to HfO₂, which should shift nothing, yet its vacuum step lies 0.26 ± 0.05 V from that of the stack with no layer, for an unknown cause. So the zero of these shifts is unsure by about that much, and those from the blank were mostly more negative than the measured ones.", "threshold_shift_of_all_cells_V": {"mean": -0.933, "standard_error": 0.08, "cells": 128, "mean_from_the_stack_with_no_layer": -0.669}, "r2SCAN": {"vacuum_step_hafnia_less_silica_eV": 0.572, "slab_gap_eV": 3.312, "highest_filled_state_shares": {"Si": 0.0, "O": 0.95, "Hf": 0.05, "Ra": 0.0, "B": 0.0}, "lowest_empty_state_shares": {"Si": 0.32, "O": 0.64, "Hf": 0.0, "Ra": 0.03, "B": 0.01}, "threshold_shift_V": -2.438, "largest_force_left_eV_per_angstrom": 0.855, "dopants": {"B": {"effective_coordination_number": 2.92, "oxygen_bond_angstrom": 1.373, "share_of_its_oxygens_on_Si": 0.2, "share_of_its_oxygens_on_Hf": 0.5}, "Ra": {"effective_coordination_number": 5.5, "oxygen_bond_angstrom": 2.781, "share_of_its_oxygens_on_Si": 0.24, "share_of_its_oxygens_on_Hf": 0.59}}, "Si_O_Si_bridges": 45, "oxygens_on_one_Si": 5, "O_O_bonds": 0}, "structure_from_the_learned_potentials": {"cell_angstrom": [10.5, 10.5, 29.0], "elements": "Si O O O O Si O Si O O O O O O O O Si O O O O Si Si O Si Si Si Si O O O O O O O O O Si O O O Si Si O O O Si O Si Si Si Si O O Si O O O O O O O Si Si O O Si Si O Si O O O O O O O Hf O O O O O O Hf Hf Hf Hf Hf Hf Hf O O Hf Hf Hf Hf Hf Hf Hf Hf Hf Hf O O O O O Hf O O O Hf O O Hf O O O O O O O O O O O O O Hf O O Hf O O O O O Hf O O O O O O Ra O Ra B B Ra B O O O O Ra O O O O B", "tags": "000001100110010111111111100010001000000110111110011101001001010011111110221112121112121112222121111112212212211121221112221222122211222211122112111111111111111111", "positions_angstrom": [[9.438, 1.567, 7.202], [3.667, 6.087, 7.361], [10.252, 8.343, 5.581], [7.912, 2.169, 7.355], [0.241, 3.894, 8.483], [1.408, 7.821, 11.656], [6.867, 1.783, 14.066], [0.986, 3.529, 7.11], [6.335, 0.138, 7.116], [5.709, 3.948, 10.244], [1.789, 10.305, 9.449], [3.45, 8.221, 8.885], [4.907, 9.695, 5.225], [0.942, 2.064, 10.686], [9.073, 8.654, 8.081], [2.108, 4.012, 12.065], [0.692, 4.9, 12.327], [5.426, 1.789, 11.695], [10.419, 4.881, 10.898], [3.988, 9.727, 12.743], [3.054, 7.601, 11.536], [6.598, 7.197, 10.499], [6.818, 1.926, 12.507], [0.987, 6.518, 12.522], [9.77, 4.758, 9.442], [6.342, 1.71, 7.472], [2.511, 9.424, 8.295], [1.383, 8.343, 5.785], [1.852, 1.664, 16.359], [2.467, 2.821, 7.232], [5.47, 8.047, 7.165], [5.261, 2.635, 6.655], [7.478, 3.396, 12.115], [9.355, 0.16, 6.421], [1.267, 4.969, 6.436], [10.402, 2.577, 6.346], [9.43, 6.233, 8.821], [3.481, 10.419, 5.636], [10.253, 1.352, 8.596], [1.409, 9.266, 12.501], [5.625, 6.708, 9.276], [2.72, 5.62, 6.115], [2.527, 10.352, 13.078], [8.307, 4.064, 9.679], [5.766, 1.703, 9.013], [5.68, 8.173, 11.402], [2.306, 2.54, 11.413], [7.583, 8.795, 5.836], [6.082, 9.27, 6.301], [5.073, 2.459, 10.25], [4.364, 8.192, 12.331], [9.418, 7.742, 9.403], [2.229, 6.995, 5.351], [9.985, 10.427, 10.752], [9.071, 9.065, 6.492], [2.196, 9.582, 5.066], [9.671, 0.247, 13.506], [1.453, 8.596, 7.391], [3.56, 4.339, 5.448], [8.025, 7.969, 10.257], [3.37, 10.364, 7.277], [0.316, 7.919, 10.367], [4.518, 7.212, 8.174], [3.714, 2.834, 6.135], [7.733, 0.787, 11.704], [7.075, 5.862, 11.307], [9.186, 0.299, 12.062], [7.174, 4.33, 10.806], [2.507, 1.369, 12.524], [0.543, 0.769, 9.827], [3.46, 2.532, 10.274], [3.457, 1.497, 5.205], [0.13, 9.778, 21.907], [3.634, 2.004, 22.116], [8.982, 5.89, 19.77], [1.89, 3.346, 20.209], [5.381, 0.681, 20.211], [7.133, 0.531, 23.496], [5.365, 3.421, 20.288], [7.129, 9.777, 21.909], [0.147, 3.302, 18.257], [0.892, 6.232, 15.516], [8.855, 1.78, 16.468], [5.381, 6.938, 23.927], [7.139, 4.775, 19.747], [3.632, 0.53, 23.495], [8.852, 2.068, 18.419], [7.072, 9.992, 19.783], [1.966, 7.46, 18.565], [1.881, 8.369, 22.392], [8.882, 3.122, 22.412], [8.88, 4.496, 23.881], [1.883, 1.681, 23.931], [8.682, 7.406, 18.474], [5.382, 8.368, 22.392], [0.069, 9.964, 19.83], [1.868, 1.984, 18.562], [5.349, 2.108, 18.773], [5.314, 7.32, 18.416], [3.582, 4.805, 19.773], [3.657, 10.022, 19.834], [7.131, 5.788, 23.506], [3.631, 5.788, 23.506], [3.084, 6.83, 14.948], [8.881, 6.937, 23.927], [5.38, 9.742, 23.859], [7.107, 8.688, 18.139], [1.879, 4.496, 23.88], [5.382, 3.12, 22.412], [3.677, 8.669, 18.355], [7.043, 6.144, 18.158], [3.631, 3.418, 18.236], [0.131, 5.787, 23.505], [1.836, 8.126, 16.536], [3.629, 4.528, 21.927], [0.132, 0.531, 23.495], [8.802, 0.617, 19.896], [5.432, 8.592, 20.181], [0.028, 8.507, 18.403], [0.13, 4.529, 21.925], [5.381, 4.496, 23.88], [7.132, 4.53, 21.926], [1.887, 8.631, 20.245], [0.132, 2.006, 22.116], [8.884, 9.741, 23.86], [1.88, 6.937, 23.925], [0.547, 5.925, 17.842], [3.632, 7.252, 22.11], [0.13, 7.251, 22.108], [8.882, 8.367, 22.392], [8.887, 3.408, 20.217], [0.163, 0.778, 18.261], [1.883, 3.12, 22.412], [8.882, 1.68, 23.934], [7.131, 7.251, 22.109], [7.133, 2.006, 22.117], [7.073, 3.363, 18.291], [6.859, 0.85, 18.157], [0.16, 4.668, 19.76], [5.384, 1.681, 23.934], [1.882, 9.743, 23.86], [1.835, 5.909, 19.987], [8.764, 8.612, 20.238], [3.627, 9.776, 21.907], [4.018, 1.616, 15.348], [5.993, 10.44, 15.74], [3.566, 6.135, 18.103], [2.907, 4.135, 15.725], [0.024, 6.323, 16.632], [1.947, 7.137, 15.664], [10.378, 10.113, 15.94], [4.403, 7.35, 15.032], [4.9, 7.548, 13.74], [3.721, 0.918, 18.29], [1.88, 0.611, 20.04], [10.464, 4.242, 13.553], [8.476, 3.84, 15.088], [2.325, 0.017, 14.692], [9.282, 6.816, 16.531], [5.325, 5.898, 19.933], [5.106, 7.542, 16.141], [2.794, 1.119, 15.52]]}, "structure_after_r2SCAN": {"cell_angstrom": [10.5, 10.5, 29.0], "elements": "Si O O O O Si O Si O O O O O O O O Si O O O O Si Si O Si Si Si Si O O O O O O O O O Si O O O Si Si O O O Si O Si Si Si Si O O Si O O O O O O O Si Si O O Si Si O Si O O O O O O O Hf O O O O O O Hf Hf Hf Hf Hf Hf Hf O O Hf Hf Hf Hf Hf Hf Hf Hf Hf Hf O O O O O Hf O O O Hf O O Hf O O O O O O O O O O O O O Hf O O Hf O O O O O Hf O O O O O O Ra O Ra B B Ra B O O O O Ra O O O O B", "tags": "000001100110010111111111100010001000000110111110011101001001010011111110221112121112121112222121111112212212211121221112221222122211222211122112111111111111111111", "positions_angstrom": [[9.438, 1.567, 7.202], [3.667, 6.087, 7.361], [10.252, 8.343, 5.581], [7.912, 2.169, 7.355], [0.241, 3.894, 8.483], [1.306, 7.724, 11.684], [6.714, 1.579, 13.851], [0.986, 3.529, 7.11], [6.335, 0.138, 7.116], [5.63, 3.948, 10.147], [1.734, 10.275, 9.433], [3.45, 8.221, 8.885], [4.907, 9.695, 5.225], [0.836, 1.913, 10.787], [9.073, 8.654, 8.081], [1.937, 3.917, 12.174], [0.499, 4.815, 12.349], [5.267, 1.758, 11.581], [10.415, 4.87, 10.832], [3.972, 9.658, 12.414], [2.926, 7.446, 11.453], [6.599, 7.114, 10.485], [6.714, 1.759, 12.308], [0.818, 6.451, 12.56], [9.736, 4.74, 9.416], [6.342, 1.71, 7.472], [2.511, 9.424, 8.295], [1.383, 8.343, 5.785], [1.732, 1.265, 16.14], [2.467, 2.821, 7.232], [5.47, 8.047, 7.165], [5.261, 2.635, 6.655], [7.413, 3.206, 11.923], [9.355, 0.16, 6.421], [1.267, 4.969, 6.436], [10.402, 2.577, 6.346], [9.43, 6.233, 8.821], [3.481, 10.419, 5.636], [10.253, 1.352, 8.596], [1.375, 9.208, 12.464], [5.644, 6.677, 9.228], [2.72, 5.62, 6.115], [2.575, 10.239, 13.003], [8.274, 4.032, 9.562], [5.661, 1.707, 8.965], [5.636, 8.002, 11.404], [2.187, 2.479, 11.472], [7.583, 8.795, 5.836], [6.082, 9.27, 6.301], [4.926, 2.482, 10.184], [4.241, 8.063, 12.216], [9.411, 7.729, 9.405], [2.229, 6.995, 5.351], [9.837, 10.269, 10.634], [9.071, 9.065, 6.492], [2.196, 9.582, 5.066], [8.841, -1.137, 13.119], [1.453, 8.596, 7.391], [3.56, 4.339, 5.448], [8.003, 7.996, 10.275], [3.37, 10.364, 7.277], [0.274, 7.862, 10.362], [4.518, 7.212, 8.174], [3.714, 2.834, 6.135], [7.519, 0.583, 11.447], [7.122, 5.769, 11.212], [8.694, -0.423, 11.77], [7.133, 4.232, 10.701], [2.492, 1.312, 12.582], [0.44, 0.681, 9.857], [3.307, 2.585, 10.276], [3.457, 1.497, 5.205], [-0.315, 9.113, 21.624], [3.19, 1.339, 21.832], [8.542, 5.243, 19.501], [1.421, 2.72, 19.946], [4.95, 0.022, 19.883], [6.688, -0.133, 23.213], [4.96, 2.733, 19.969], [6.684, 9.113, 21.626], [-0.343, 2.716, 17.954], [0.736, 5.497, 15.41], [8.443, 1.033, 16.166], [4.936, 6.274, 23.644], [6.713, 4.094, 19.441], [3.188, -0.135, 23.211], [8.421, 1.38, 18.118], [6.652, 9.336, 19.501], [1.549, 6.827, 18.32], [1.436, 7.704, 22.108], [8.437, 2.457, 22.128], [8.435, 3.831, 23.597], [1.438, 1.017, 23.648], [8.316, 6.753, 18.182], [4.937, 7.704, 22.108], [-0.344, 9.34, 19.536], [1.429, 1.39, 18.333], [4.893, 1.43, 18.404], [4.928, 6.702, 18.159], [3.174, 4.175, 19.516], [3.201, 9.392, 19.583], [6.686, 5.124, 23.223], [3.186, 5.124, 23.222], [2.838, 6.308, 14.693], [8.436, 6.273, 23.643], [4.935, 9.078, 23.575], [6.732, 8.043, 17.863], [1.434, 3.831, 23.597], [4.938, 2.456, 22.129], [3.246, 8.009, 18.141], [6.654, 5.501, 17.865], [3.201, 2.799, 18.031], [-0.314, 5.123, 23.221], [1.489, 7.543, 16.243], [3.185, 3.864, 21.643], [-0.313, -0.133, 23.211], [8.396, -0.04, 19.614], [5.031, 7.94, 19.91], [-0.375, 7.926, 18.074], [-0.314, 3.865, 21.642], [4.936, 3.832, 23.597], [6.687, 3.866, 21.642], [1.428, 7.99, 19.978], [-0.313, 1.342, 21.833], [8.439, 9.076, 23.576], [1.435, 6.273, 23.642], [0.064, 5.358, 17.66], [3.187, 6.587, 21.826], [-0.314, 6.587, 21.825], [8.437, 7.703, 22.108], [8.434, 2.747, 19.931], [-0.219, 0.175, 17.965], [1.438, 2.456, 22.128], [8.438, 1.016, 23.65], [6.686, 6.587, 21.825], [6.689, 1.342, 21.834], [6.656, 2.738, 17.933], [6.481, 0.211, 17.909], [-0.286, 4.04, 19.486], [4.94, 1.016, 23.65], [1.438, 9.078, 23.577], [1.426, 5.28, 19.728], [8.352, 7.94, 19.944], [3.182, 9.112, 21.623], [4.141, 1.082, 15.801], [6.291, 9.909, 15.386], [3.156, 5.492, 17.814], [3.024, 3.678, 15.603], [-0.286, 5.714, 16.382], [1.687, 6.511, 15.437], [10.348, 9.618, 15.558], [4.086, 6.942, 14.869], [4.609, 7.454, 13.664], [3.194, 0.281, 18.114], [1.41, -0.013, 19.826], [10.065, 4.095, 13.369], [8.231, 3.456, 15.105], [2.554, -0.328, 14.62], [8.988, 6.207, 16.152], [4.921, 5.246, 19.644], [4.797, 6.952, 15.98], [2.868, 0.689, 15.618]]}, "run_times": ["melt and quench of 2 cells with the learned potential PET-MAD, 64 runs (162 atoms): 3,363 to 5,382 s each on 4 vCPUs (AMD EPYC).", "r²SCAN relaxation, 128 runs (162 atoms): 277 to 1,927 s each on 16 vCPUs (AMD EPYC, Intel Xeon).", "HSE06 single point, 4 runs (162 atoms): 402 to 919 s each on 16 vCPUs (AMD EPYC, Intel Xeon)."]}